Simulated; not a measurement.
{"material": "amorphous SiO₂/largely crystalline HfO₂ with an oxide layer of 75% Po and 25% Ta", "family": "dipole layers between amorphous silica and largely crystalline hafnia", "design": {"dopant": "Po", "codopant": "Ta", "share": 25}, "added_cations_1e14_per_cm2": {"Po": 5.44, "Ta": 1.81}, "method": "Learned potentials made this structure. NEP89 quenched the two films, and PET-MAD relaxed them, and then, with every mass set to 25 u, melted the middle of the stack at 5000 K, held it at 3200 K for 4.5 ps, cooled it to 1400 K in 9 ps and then to 100 K, and relaxed it. r²SCAN at 500 eV (PAW, Γ point, dipole correction) then relaxed it for up to 12 steps, towards 0.12 eV/Å. Atoms tagged 0 stayed where the potentials put them, and those tagged 2 moved as one body. The undoped stacks' and crystalline oxides' values were calculated beforehand in the DFT code, with the same PAW files. A threshold shift is the vacuum step of a blank, which is the same stack with a layer of HfO₂, less this stack's.", "check_against_measurements": "This method missed its check: for six elements, differences between mean shifts were 0.32 V off, where 0.25 was allowed and predicting no change gives 0.44. That supports a large change's direction, and not its size. The other quantities are unchecked. No measured shift was compared for Po.", "limits": "There is no silicon channel, gate metal or fixed charge, and the layer was put at the interface by hand. The potentials have no explicit long-range electrostatics. PET-MAD's energies favour large dipoles more than r²SCAN's do, so it probably exaggerates differences between layers. The slab's free faces can set its gap. The melt's height is fixed by an assumed volume for each oxide, which the added thickness mostly repeats.", "note": "This is one small glass. Its step scatters from glass to glass by 0.6 to 1.2 V, depending on the layer, so only the mean of many is a prediction. A state's shares are as the DFT code divides it among the atoms, and another division would give other shares.", "zero_of_the_shifts": "The blank only adds HfO₂ to HfO₂, which should shift nothing, yet its vacuum step lies 0.26 ± 0.05 V from that of the stack with no layer, for an unknown cause. So the zero of these shifts is unsure by about that much, and those from the blank were mostly more negative than the measured ones.", "threshold_shift_of_all_cells_V": {"mean": -0.857, "standard_error": 0.063, "cells": 126, "mean_from_the_stack_with_no_layer": -0.587}, "r2SCAN": {"vacuum_step_hafnia_less_silica_eV": -1.408, "slab_gap_eV": 2.781, "highest_filled_state_shares": {"O": 0.94, "Si": 0.0, "Hf": 0.04, "Po": 0.02, "Ta": 0.0}, "lowest_empty_state_shares": {"O": 0.47, "Si": 0.01, "Hf": 0.02, "Po": 0.5, "Ta": 0.0}, "threshold_shift_V": 0.131, "largest_force_left_eV_per_angstrom": 0.321, "dopants": {"Po": {"effective_coordination_number": 3.98, "oxygen_bond_angstrom": 2.104, "share_of_its_oxygens_on_Si": 0.19, "share_of_its_oxygens_on_Hf": 0.67}, "Ta": {"effective_coordination_number": 4.88, "oxygen_bond_angstrom": 1.938, "share_of_its_oxygens_on_Si": 0.27, "share_of_its_oxygens_on_Hf": 0.82}}, "Si_O_Si_bridges": 43, "oxygens_on_one_Si": 10, "O_O_bonds": 0}, "structure_from_the_learned_potentials": {"cell_angstrom": [10.5, 10.5, 30.0], "elements": "O O O O O O Si O Si Si Si O O O O O Si Si Si O O O O O O Si Si Si O O O Si O O O O Si O O O O Si O O O O Si Si O O Si Si O O Si O O O O O Si Si Si Si O O O Si O O O Si O O Hf O O Hf Hf Hf O O O Hf O O O O Hf O O O Hf O O Hf O O O O Hf O Hf O O Hf O O O O O O Hf Hf Hf O Hf Hf O O O Hf Hf O Hf O O O Hf O Hf O O O O O O O O Hf Hf O O Hf O O O O O Po O O O O O Po O O O O O Ta O O Po Po Po Ta Po", "tags": "0100011001001011101011011001110111101000011011110111000011000001101010102222111211211221221221212221112212222111221111111222111212112121212222111111111111111111111111111", "positions_angstrom": [[2.609, 7.785, 8.415], [0.838, 5.375, 12.483], [5.663, 5.964, 8.632], [4.306, 8.141, 6.466], [8.296, 1.01, 6.303], [8.373, 7.046, 12.407], [1.923, 0.266, 13.952], [8.242, 5.737, 7.627], [5.286, 4.387, 8.566], [9.692, 1.496, 13.159], [10.488, 8.053, 6.58], [6.395, 3.799, 7.556], [4.788, 1.019, 13.29], [2.153, 3.563, 5.846], [5.356, 3.735, 10.038], [1.184, 9.711, 9.716], [1.197, 3.814, 12.135], [8.825, 5.439, 6.14], [1.258, 8.144, 9.249], [3.838, 4.085, 7.904], [4.646, 0.71, 10.58], [4.614, 7.314, 14.142], [0.274, 1.742, 6.136], [7.042, 2.157, 11.318], [2.558, 1.448, 14.866], [6.728, 1.001, 6.633], [0.624, 3.317, 6.381], [4.5, 7.558, 12.536], [7.685, 6.876, 9.942], [9.164, 0.698, 11.83], [6.477, 1.127, 8.261], [5.735, 0.221, 9.426], [8.385, 1.664, 14.163], [7.068, 10.246, 10.25], [5.318, 3.596, 12.757], [6.797, 8.0, 7.651], [1.114, 2.96, 9.302], [1.538, 8.068, 6.063], [9.853, 0.628, 8.331], [2.889, 5.972, 6.391], [6.051, 10.086, 6.21], [1.397, 6.864, 12.055], [1.906, 1.61, 8.71], [4.785, 4.361, 5.487], [4.502, 9.087, 12.078], [1.532, 3.945, 10.509], [4.142, 0.153, 12.051], [0.651, 0.671, 9.307], [9.567, 6.902, 5.842], [0.141, 1.948, 10.204], [7.582, 0.629, 11.513], [7.26, 6.397, 11.436], [9.976, 4.324, 5.811], [4.895, 9.647, 8.531], [7.15, 6.618, 8.444], [6.222, 2.207, 5.65], [3.041, 6.867, 12.177], [3.955, 10.251, 17.308], [7.487, 4.775, 5.377], [0.604, 3.731, 7.935], [3.409, 4.463, 6.37], [5.507, 8.925, 7.213], [6.265, 3.812, 5.936], [6.202, 3.541, 11.424], [1.082, 7.194, 10.516], [0.049, 7.833, 8.232], [2.258, 9.353, 14.717], [2.859, 7.511, 6.831], [7.301, 4.767, 11.518], [9.984, 9.557, 6.232], [0.321, 0.564, 13.88], [9.77, 0.587, 6.724], [8.976, 3.722, 22.608], [1.984, 8.973, 22.615], [7.227, 10.386, 23.094], [3.727, 1.327, 24.623], [8.534, 2.342, 19.518], [3.926, 2.818, 14.203], [1.94, 3.866, 20.354], [5.478, 2.474, 24.196], [8.825, 8.816, 14.68], [7.148, 4.552, 20.922], [3.732, 9.018, 24.574], [10.484, 1.33, 19.169], [7.254, 10.12, 21.068], [1.98, 6.251, 22.806], [7.23, 6.577, 24.618], [0.307, 2.598, 20.639], [7.228, 5.136, 23.092], [1.979, 3.723, 22.611], [0.324, 5.048, 21.036], [5.482, 3.72, 22.61], [3.728, 10.386, 23.097], [0.115, 7.813, 20.038], [8.978, 8.97, 22.612], [3.9, 6.43, 18.752], [0.23, 6.577, 24.62], [5.477, 0.999, 22.808], [7.229, 1.328, 24.618], [2.542, 0.273, 12.417], [0.297, 6.356, 18.43], [1.34, 2.846, 18.33], [8.978, 2.474, 24.194], [3.73, 3.768, 24.568], [4.464, 7.453, 20.368], [1.981, 7.722, 24.198], [1.979, 1.0, 22.807], [0.228, 1.328, 24.621], [3.731, 6.575, 24.619], [2.033, 5.422, 18.945], [0.625, 7.81, 13.09], [3.691, 4.862, 21.003], [0.229, 10.387, 23.096], [3.729, 5.136, 23.092], [8.967, 8.952, 20.474], [5.055, 4.845, 18.771], [5.305, 3.72, 20.303], [5.87, 9.1, 17.048], [5.76, 2.039, 18.967], [5.692, 2.228, 15.22], [3.51, 2.443, 20.153], [5.48, 7.723, 24.194], [1.979, 2.473, 24.196], [0.228, 9.019, 24.572], [4.066, 0.751, 19.192], [3.754, 10.091, 20.863], [2.404, 8.094, 18.791], [8.979, 0.998, 22.806], [1.798, 9.134, 20.41], [5.477, 8.971, 22.609], [7.551, 2.124, 17.76], [5.106, 7.419, 17.533], [5.48, 6.248, 22.804], [2.561, 3.437, 12.875], [7.226, 9.019, 24.568], [7.402, 3.792, 16.776], [7.229, 3.77, 24.57], [10.499, 7.903, 17.054], [0.226, 3.77, 24.567], [0.229, 5.138, 23.093], [8.98, 7.723, 24.197], [8.98, 6.25, 22.806], [0.153, 10.254, 20.979], [9.076, 4.03, 20.472], [0.374, 5.216, 16.623], [7.338, 7.683, 20.334], [9.624, 1.755, 17.329], [7.743, 8.435, 17.319], [7.532, 6.212, 15.059], [9.384, 6.981, 14.172], [5.706, 9.626, 15.119], [6.956, 10.393, 12.807], [9.252, 10.117, 18.857], [10.44, 2.927, 12.751], [5.734, 6.842, 11.779], [2.193, 9.167, 16.845], [5.659, 9.789, 19.04], [7.248, 0.492, 16.551], [1.866, 0.22, 19.074], [2.79, 7.107, 16.566], [9.302, 5.26, 18.932], [5.835, 8.72, 20.606], [4.841, 4.728, 15.104], [2.728, 3.922, 15.733], [0.842, 3.283, 16.383], [9.217, 9.578, 16.672], [6.903, 4.318, 14.864], [6.521, 0.656, 14.49], [3.163, 6.01, 14.865]]}, "structure_after_r2SCAN": {"cell_angstrom": [10.5, 10.5, 30.0], "elements": "O O O O O O Si O Si Si Si O O O O O Si Si Si O O O O O O Si Si Si O O O Si O O O O Si O O O O Si O O O O Si Si O O Si Si O O Si O O O O O Si Si Si Si O O O Si O O O Si O O Hf O O Hf Hf Hf O O O Hf O O O O Hf O O O Hf O O Hf O O O O Hf O Hf O O Hf O O O O O O Hf Hf Hf O Hf Hf O O O Hf Hf O Hf O O O Hf O Hf O O O O O O O O Hf Hf O O Hf O O O O O Po O O O O O Po O O O O O Ta O O Po Po Po Ta Po", "tags": "0100011001001011101011011001110111101000011011110111000011000001101010102222111211211221221221212221112212222111221111111222111212112121212222111111111111111111111111111", "positions_angstrom": [[2.609, 7.785, 8.415], [1.05, 5.387, 12.403], [5.663, 5.964, 8.632], [4.306, 8.141, 6.466], [8.296, 1.01, 6.303], [8.654, 7.081, 12.283], [2.085, 0.38, 13.925], [8.242, 5.737, 7.627], [5.286, 4.387, 8.566], [9.898, 1.547, 13.005], [10.488, 8.053, 6.58], [6.395, 3.799, 7.556], [4.964, 0.989, 13.325], [2.153, 3.563, 5.846], [5.442, 3.754, 10.037], [1.195, 9.739, 9.694], [1.464, 3.844, 12.063], [8.825, 5.439, 6.14], [1.264, 8.171, 9.232], [3.838, 4.085, 7.904], [4.785, 0.768, 10.589], [4.692, 7.474, 14.104], [0.274, 1.742, 6.136], [7.29, 2.195, 11.125], [2.716, 1.571, 14.833], [6.728, 1.001, 6.633], [0.624, 3.317, 6.381], [4.665, 7.604, 12.492], [7.752, 6.905, 9.902], [9.354, 0.688, 11.716], [6.477, 1.127, 8.261], [5.793, 0.199, 9.411], [8.592, 1.796, 13.977], [7.165, 10.221, 10.182], [5.584, 3.494, 12.701], [6.797, 8.0, 7.651], [1.224, 2.967, 9.251], [1.538, 8.068, 6.063], [9.853, 0.628, 8.331], [2.889, 5.972, 6.391], [6.051, 10.086, 6.21], [1.627, 6.87, 11.996], [1.956, 1.598, 8.631], [4.785, 4.361, 5.487], [4.619, 9.124, 11.997], [1.798, 3.894, 10.441], [4.297, 0.195, 12.048], [0.686, 0.7, 9.255], [9.567, 6.902, 5.842], [0.221, 2.001, 10.142], [7.767, 0.655, 11.371], [7.45, 6.434, 11.414], [9.976, 4.324, 5.811], [4.895, 9.647, 8.531], [7.15, 6.618, 8.444], [6.222, 2.207, 5.65], [3.268, 6.835, 12.054], [4.632, 10.557, 17.146], [7.487, 4.775, 5.377], [0.604, 3.731, 7.935], [3.409, 4.463, 6.37], [5.507, 8.925, 7.213], [6.265, 3.812, 5.936], [6.403, 3.541, 11.333], [1.162, 7.226, 10.508], [0.049, 7.833, 8.232], [2.361, 9.496, 14.725], [2.859, 7.511, 6.831], [7.464, 4.799, 11.495], [9.984, 9.557, 6.232], [0.482, 0.64, 13.811], [9.77, 0.587, 6.724], [9.643, 4.078, 22.394], [2.65, 9.329, 22.4], [7.893, 10.742, 22.879], [4.393, 1.683, 24.408], [9.212, 2.634, 19.278], [4.204, 2.859, 14.171], [2.57, 4.093, 20.208], [6.145, 2.83, 23.982], [9.182, 8.91, 14.575], [7.822, 4.838, 20.689], [4.399, 9.374, 24.359], [11.085, 1.554, 19.0], [7.904, 10.429, 20.86], [2.646, 6.607, 22.591], [7.896, 6.933, 24.403], [0.949, 2.853, 20.467], [7.895, 5.492, 22.878], [2.646, 4.079, 22.396], [0.98, 5.362, 20.814], [6.148, 4.076, 22.395], [4.394, 10.742, 22.882], [0.716, 8.099, 19.898], [9.645, 9.326, 22.397], [4.508, 6.584, 18.843], [0.896, 6.933, 24.405], [6.144, 1.355, 22.593], [7.895, 1.684, 24.404], [2.707, 0.386, 12.393], [1.02, 6.646, 18.314], [1.797, 3.06, 18.092], [9.644, 2.83, 23.979], [4.396, 4.124, 24.353], [5.029, 7.809, 20.357], [2.647, 8.078, 23.983], [2.646, 1.356, 22.592], [0.894, 1.684, 24.406], [4.397, 6.931, 24.404], [2.679, 5.561, 18.762], [0.949, 7.815, 13.093], [4.374, 5.219, 20.734], [0.895, 10.743, 22.882], [4.396, 5.492, 22.877], [9.58, 9.228, 20.288], [5.787, 5.102, 18.564], [6.0, 3.988, 20.093], [6.487, 9.268, 16.983], [6.437, 2.304, 18.813], [5.978, 2.298, 15.178], [4.138, 2.756, 19.893], [6.146, 8.079, 23.979], [2.645, 2.829, 23.981], [0.894, 9.375, 24.357], [4.733, 1.043, 18.955], [4.369, 10.448, 20.645], [2.976, 8.197, 18.752], [9.645, 1.354, 22.591], [2.437, 9.418, 20.243], [6.144, 9.327, 22.394], [8.157, 2.255, 17.574], [5.604, 7.716, 17.612], [6.146, 6.604, 22.589], [2.807, 3.543, 12.879], [7.893, 9.375, 24.354], [7.978, 3.856, 16.495], [7.895, 4.126, 24.355], [11.267, 8.326, 17.01], [0.892, 4.126, 24.352], [0.895, 5.494, 22.878], [9.646, 8.079, 23.982], [9.646, 6.606, 22.591], [0.787, 10.572, 20.749], [9.737, 4.323, 20.247], [1.027, 5.556, 16.42], [7.957, 7.96, 20.172], [10.187, 1.861, 17.08], [8.372, 8.574, 17.211], [7.789, 6.252, 14.863], [9.636, 7.07, 14.056], [6.164, 9.638, 15.043], [7.146, 10.483, 12.697], [9.798, 10.382, 18.645], [10.692, 2.949, 12.628], [5.958, 6.891, 11.851], [2.899, 9.249, 16.779], [6.326, 10.111, 18.888], [7.757, 0.625, 16.376], [2.453, 0.38, 18.773], [3.366, 7.137, 16.547], [9.997, 5.529, 18.69], [6.467, 9.014, 20.431], [5.158, 4.838, 14.897], [3.161, 3.951, 15.732], [1.208, 3.539, 16.23], [9.765, 9.776, 16.479], [7.188, 4.365, 14.686], [6.809, 0.735, 14.403], [3.421, 6.046, 14.858]]}, "run_times": ["melt and quench of 2 cells with the learned potential PET-MAD, 64 runs (169 atoms): 2,143 to 4,948 s each on 4 vCPUs (AMD EPYC, Intel Xeon).", "r²SCAN relaxation, 128 runs (169 atoms): 543 to 2,041 s each on 16 vCPUs (AMD EPYC, Intel Xeon).", "HSE06 single point, 4 runs (169 atoms): 779 to 1,603 s each on 16 vCPUs (AMD EPYC)."]}